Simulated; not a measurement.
{"formula": "K2HfF6", "space_group": "C2/c", "property": "lattice thermal conductivity", "of": {"temperature_K": 300}, "method": {"name": "the phonons' Boltzmann equation with three-phonon, four-phonon and isotope scattering, and wave-like tunnelling between branches, on forces from r²SCAN", "program": "The DFT code, phono3py 4.13 and FourPhonon 1.3, with our own scripts for the force constants", "known_error": "In our test of r²SCAN near 300 K on 7 crystals with such strongly damped phonons, it was typically a factor of 1.4 from the measured value, and mostly too low."}, "notes": ["The crystal is taken as perfectly ordered, and any mixing of its elements on one kind of site, as in a solid solution, would usually lower the conductivity, and greatly if their masses differ widely.", "The conductivity is a mean over directions, for the perfect lattice as it is at 0 K, whether or not that survives to this temperature.", "The force constants were fitted to the forces in 78 randomly displaced supercells, with Born charges found by perturbation theory with r²SCAN.", "The strongest bonds set the cubic forces' share, which says little of a loosely held atom.", "The carriers' medians are weighted by the heat that each mode carries, and that of the free path needn't be the product of the other two. These medians follow whichever modes still carry the heat, so more scattering can raise them.", "Branches are counted from the lowest at each wavevector.", "The phonons' mesh has 490 wavevectors, and a listed mode's share of the heat is that of all its equivalent wavevectors together. The modes nearest Γ also stand for the longer waves that the mesh misses, so their shares, and those of the lowest frequencies, depend on the mesh. The four-phonon rates are sampled at random, so the lifetime and share of a mode that is scattered mostly that way can be far off.", "Tunnelling between branches is in the conductivity, and is left out of the shares of the heat and of the medians.", "An element's sites are numbered in the order in which the structure lists them.", "Wavevectors q are in the reciprocal axes of the conventional cell. After ≡ comes the shortest equivalent one.", "The values leave out spin–orbit coupling.", "The remaining notes are on the crystal's structure and ground state.", "The gap of a halide in r²SCAN is typically 25 to 35% too narrow, by our tests."], "caution": "Some of these results are doubtful; see the notes after them.", "structure": {"cell": {"a": 6.552, "b": 11.387, "c": 6.87, "beta": 90.95}, "sites": [["K", "8f", 0.021, 0.1561, 0.0024], ["Hf", "4e", 0, 0.4516, 0.25], ["F", "8f", 0.0337, 0.4011, 0.954], ["F", "8f", 0.1899, 0.3062, 0.2766], ["F", "8f", 0.2095, 0.0132, 0.2801]], "relaxed_in": "r²SCAN", "starting_structure": "a calculated one from the Materials Project"}, "values": {"conductivity_W_per_m_K": 1.2, "conductivity_by_axis_W_per_m_K": {"a": 1.3, "b": 0.85, "c": 1.4}, "isotopically_pure_conductivity_W_per_m_K": 1.2, "conductivity_in_100_nm_grains_W_per_m_K": 1.1, "conductivity_by_axis_within_one_100_nm_grain_W_per_m_K": {"a": 1.2, "b": 0.76, "c": 1.3}, "frequency_below_which_heat_is_carried_in_100_nm_grains_cm-1": {"50%": 56, "90%": 345}, "percent_of_heat_by_the_lowest_three_branches_in_100_nm_grains": 55, "lattice_thermal_diffusivity_mm2_per_s": 0.46, "isochoric_heat_capacity_MJ_per_m3_K": 2.53, "heat_carriers": {"median_free_path_nm": 4.0, "median_speed_km_per_s": 2.0, "median_lifetime_ps": 2.1, "percent_of_heat_capacity_that_carries_half_the_heat": 1.6}, "frequency_below_which_heat_is_carried_cm-1": {"50%": 49, "90%": 311}, "percent_of_heat_by_frequency_cm-1": {"0 to 50": 51, "50 to 100": 19, "100 to 150": 11, "150 to 200": 3, "200 to 250": 3, "250 to 300": 2, "300 to 350": 2, "350 to 400": 2, "400 to 450": 2, "450 to 500": 4, "over 500": 1}, "percent_of_heat_by_branch": {"1": 22, "2": 22, "3": 15, "4": 5, "5": 3, "6": 2, "7 to 54": 31}, "modes_that_carry_the_most_heat": [{"branch": 3, "at": "q = (0, 1/5, 0)", "equivalent_wavevectors": 2, "frequency_cm-1": 22, "speed_km_per_s": 3.7, "lifetime_ps": 17, "percent_of_heat": 3.0}, {"branch": 3, "at": "q = (1/7, 0, 0)", "equivalent_wavevectors": 2, "frequency_cm-1": 32, "speed_km_per_s": 4.2, "lifetime_ps": 9.7, "percent_of_heat": 3.0}, {"branch": 1, "at": "q = (1/7, 0, 0)", "equivalent_wavevectors": 2, "frequency_cm-1": 15, "speed_km_per_s": 2.2, "lifetime_ps": 21, "percent_of_heat": 1.8}, {"branch": 2, "at": "q = (1/7, 1/5, 0)", "equivalent_wavevectors": 4, "frequency_cm-1": 22, "speed_km_per_s": 2.4, "lifetime_ps": 11, "percent_of_heat": 1.7}, {"branch": 1, "at": "q = (0, 0, 1/7)", "equivalent_wavevectors": 2, "frequency_cm-1": 14, "speed_km_per_s": 2.1, "lifetime_ps": 23, "percent_of_heat": 1.7}, {"branch": 2, "at": "q = (0, 1/5, 0)", "equivalent_wavevectors": 2, "frequency_cm-1": 14, "speed_km_per_s": 2.3, "lifetime_ps": 24, "percent_of_heat": 1.6}, {"branch": 3, "at": "q = (1/7, 1/5, 0)", "equivalent_wavevectors": 4, "frequency_cm-1": 37, "speed_km_per_s": 3.8, "lifetime_ps": 3.3, "percent_of_heat": 1.3}, {"branch": 1, "at": "q = (0, 1/5, 0)", "equivalent_wavevectors": 2, "frequency_cm-1": 9, "speed_km_per_s": 1.5, "lifetime_ps": 46, "percent_of_heat": 1.3}], "heat_capacity_weighted_anharmonic_linewidth_percent_of_frequency": 5.8, "cubic_forces_at_classical_thermal_displacements_percent_of_harmonic": 18, "four_phonon_percent_of_heat_carrying_phonons_scattering": 19, "tunnelling_percent_of_conductivity": 33}, "ground_state": {"method": "r²SCAN", "program": "dft", "energy_above_hull_meV_per_atom": 0, "magnetic_order": "none"}, "notes_on_the_results": {"notes": ["The conductivity would be 19% higher without four-phonon scattering, and unchanged in the relaxation-time approximation.", "Our own correction for the longest sound waves, which phono3py's mesh samples poorly, gives 8% of the conductivity.", "The grains' walls are taken to scatter every phonon. The conductivity in grains includes 0.38 W/(m K) of tunnelling, which was calculated again with the walls' scattering added to the modes' widths. The values by axis within one grain include tunnelling.", "Tunnelling isn't calculated again for the mean values without four-phonon scattering and with one isotope of each element, but is held at 0.38 W/(m K).", "By the fitted force constants, the lowest optical mode at Γ is 49 cm⁻¹, with 67% of its kinetic energy on F (29% on F3 and 19% on F2), 18% on Hf and 16% on K; and the lowest mode of the waves that double the cell, at the zone-boundary point q = (1, 0, 0) ≡ (0, 1, 0), is 33 cm⁻¹, with 50% of its kinetic energy on Hf and 41% on F (22% on F3 and 15% on F1). Under 40 cm⁻¹ the fit can be off by tens of cm⁻¹, and can hide a weak instability. A mode can be low because its atoms are heavy, so these shares needn't show which atom is held most loosely.", "At 300 K its phonons are strongly damped. Heat then also shifts their frequencies, which is left out, and can change the value by a third or more.", "A separate calculation of its harmonic spectrum, by frozen waves, found no imaginary mode at its own wavevectors."]}, "run_times": {"this_property": ["Drawing of randomly displaced supercells: 2 s on 4 vCPUs (AMD EPYC).", "r²SCAN single point, 76 runs: from 8 s (72 atoms, 4 k-points) to 27 s (90 atoms, 2×2×2 k-mesh) on 16 vCPUs, summing to 16 min.", "r²SCAN single point, 6 runs (54 atoms, 4 k-points): 17 to 19 s each on 4 vCPUs (AMD EPYC), summing to 1.8 min.", "r²SCAN DFPT permittivity and Born charges with their ground state (18 atoms, 36 k-points, further k-points of its own for the field's response): 12 s on 16 vCPUs (AMD EPYC).", "phono3py and FourPhonon, phonon Boltzmann transport with three-phonon scattering and randomly sampled four-phonon processes, after a fit of force constants to given forces (18 atoms, 490 three-phonon q-points): 9.5 min on 16 vCPUs (AMD EPYC).", "Together these used 6.9 vCPU-hours."]}}